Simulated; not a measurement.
{"formula": "Ba3SrNb2O9", "space_group": "P6_3/mmc", "property": "electric field gradients and quadrupole couplings", "method": {"name": "r²SCAN", "program": "dft", "known_error": "In our tests on 74 crystals, 83 quadrupole couplings of various elements lay typically 10% from the measured ones, and within 25% four times in five, though small ones can be far off."}, "notes": ["The gradients are for atoms at rest. Vzz is the tensor's principal value of largest size. A coupling is the size of eQVzz/h, for the isotope's tabulated quadrupole moment Q (Stone, IAEA, INDC(NDS)-0833, 2021). A site's number counts its element's sites in the structure's order.", "The remaining notes are on the crystal's structure and ground state.", "A real form can lie above another if it is made at high pressure or temperature. DFT can also misrank two forms, as r²SCAN puts rutile above anatase, and hcp Co above bcc.", "In a wide-gap oxide of Ti, V, Nb, Ta, Mo or W, the gap in r²SCAN is typically 0 to 15% below the measured edge of absorption, by our tests."], "values": {"sites": {"Ba1": {"Vzz_1e21_V_per_m2": -1.15, "asymmetry": 0.0, "isotope": "137Ba", "quadrupole_coupling_size_MHz": 6.54, "highest_NQR_line_MHz": 3.27}, "Ba2": {"Vzz_1e21_V_per_m2": 7.1, "asymmetry": 0.0, "isotope": "137Ba", "quadrupole_coupling_size_MHz": 40.5, "highest_NQR_line_MHz": 20.3}, "Sr": {"Vzz_1e21_V_per_m2": -10.6, "asymmetry": 0.0, "isotope": "87Sr", "quadrupole_coupling_size_MHz": 78.1, "highest_NQR_line_MHz": 13.0}, "Nb": {"Vzz_1e21_V_per_m2": 5.63, "asymmetry": 0.0, "Vzz_axis": "along c", "isotope": "93Nb", "quadrupole_coupling_size_MHz": 43.5, "highest_NQR_line_MHz": 7.26}, "O1": {"Vzz_1e21_V_per_m2": 2.51, "asymmetry": 0.76, "isotope": "17O", "quadrupole_coupling_size_MHz": 1.55, "highest_NQR_line_MHz": 0.428}, "O2": {"Vzz_1e21_V_per_m2": -2.56, "asymmetry": 0.3, "isotope": "17O", "quadrupole_coupling_size_MHz": 1.59, "highest_NQR_line_MHz": 0.468}}}, "structure": {"cell": {"a": 6.022, "c": 15.871}, "sites": [["Ba", "2b", 0, 0, 0.25], ["Ba", "4f", "1/3", "2/3", 0.1257], ["Sr", "2a", 0, 0, 0], ["Nb", "4f", "1/3", "2/3", 0.6559], ["O", "6h", 0.5167, 0.0334, 0.25], ["O", "12k", 0.1728, 0.3456, 0.6026]], "relaxed_in": "r²SCAN", "starting_structure": "a calculated one from the Materials Project"}, "ground_state": {"method": "r²SCAN", "program": "dft", "energy_above_hull_meV_per_atom": 13, "magnetic_order": "none"}, "notes_on_the_results": {"notes": ["By Löwdin's projections, Nb's d orbitals hold 3.14 electrons, and dxy + dx²−y² − (dxz + dyz)/2 − dz² is +0.04, with z along the axis of Vzz. These counts move charge from anions to cations, so they compare only between sites with like neighbours, and to about 0.03 electron. A positive imbalance makes Vzz more positive, but uneven p orbitals, which aren't counted, often outweigh it.", "The remaining notes are on the crystal's structure and ground state.", "The crystal lies 13 meV per atom above another structure of this formula, a measured one (COD 2020161) in space group P6_3/m."]}, "run_times": {"this_property": ["r²SCAN single point with electric field gradients (30 atoms, 108 k-points): 20 s on 4 vCPUs (AMD EPYC).", "r²SCAN single point (30 atoms, 108 k-points): 32 s on 4 vCPUs (AMD EPYC).", "Together these used 3.5 vCPU-minutes."]}}